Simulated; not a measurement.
{"formula": "ErZnTl", "space_group": "P6_3/mmc", "property": "surface energy and work function", "of": {"face": "(2 0 -2 3)", "terminations": ["Zn, with Er at 0.13 Å and Tl at 0.77 Å beneath it as cut", "Zn, with Tl at 0.77 Å beneath it as cut"]}, "method": {"name": "r²SCAN on a slab", "program": "our DFT code", "known_error": "In our r²SCAN tests, work functions were 0.2 eV too low on average and up to 0.7 (37 faces of 16 crystals), and five elements' mean surface energies within 21% of measurement; compounds' are untested."}, "notes": ["The surface stress is rough: in our test on one face of a metal, it went from 0.8 to 1.9 N/m with the mesh and the thickness.", "The cut isn't flat, but goes round some atoms.", "The cut breaks 15.0 Er–Zn (3.22 Å), 12.7 Er–Tl (3.22 Å), 4.6 Zn–Tl (2.66 Å) and 3.5 Er–Er (3.62 Å) bonds per nm², for the two new faces together.", "The slab's two sides differ, so its energy and stress are their means, and any pair of numbers is in the order of the terminations.", "The slab is bare and stoichiometric. A learned potential (PET-OMat) chose its cut and starting positions, from which r²SCAN relaxed it, with its middle held. A reconstruction may have been missed, and no other thickness was tried.", "The values leave out spin–orbit coupling.", "The remaining notes are on the crystal's structure and ground state.", "A real form can lie above another if it is made at high pressure or temperature. DFT can also misrank two forms, as r²SCAN puts rutile above anatase, and hcp Co above bcc.", "Er is calculated as trivalent, with its 4f electrons held in the core, so their moment and levels are left out. Its PAW file is pslibrary's, regenerated with an added f projector that was set by agreement with VASP.", "The ground state's values with spin–orbit coupling are our DFT code's without it, plus the changes that VASP finds in r²SCAN, since our DFT code can't add it with our PAW files that hold 4f electrons in the core."], "caution": "Some of these results are doubtful; see the notes after them.", "structure": {"cell": {"a": 4.612, "c": 7.232}, "sites": [["Er", "2a", 0, 0, 0], ["Zn", "2c", "1/3", "2/3", 0.25], ["Tl", "2d", "1/3", "2/3", 0.75]], "relaxed_in": "r²SCAN", "starting_structure": "a calculated one from the Materials Project", "slab": {"atoms": 42, "thickness_A": 10.8, "surface_cell": {"a": 4.61, "b": 18.92, "gamma": 83.0}}}, "values": {"mean_surface_energy_J_per_m2": 1.05, "work_function_eV": [3.66, 3.9], "mean_tensile_surface_stress_averaged_over_directions_N_per_m": 0.8, "outer_atoms_move_out_from_slab_middle_A": [{"Zn": -0.16}, {"Zn": -0.61}]}, "ground_state": {"method": "r²SCAN", "program": "our DFT code", "energy_above_hull_meV_per_atom": 60, "magnetic_order_without_4f_moments": "none"}, "notes_on_the_results": {"notes": ["Relaxed in a learned potential, the crystal itself gains a little by distorting, which may have lowered this surface energy by up to 0.09 J/m².", "Another cut of this face gives 1.07 J/m², as the mean of its two sides.", "Another cut of this face gives 1.15 J/m².", "The remaining notes are on the crystal's structure and ground state.", "The crystal lies 60 meV per atom above another structure of this formula, one built by analogy with a form of ErZnGa, in space group P6_3mc."]}, "run_times": {"this_property": ["The learned potential PET-OMat, first guess at the structure, which DFT may not use (6 atoms): 11 s on 4 vCPUs (AMD EPYC).", "The learned potential PET-OMat, screening and relaxations of candidate slabs, 4 runs (at most 112 atoms): from 58 s (1 face) to 5.2 min (13 faces) on 16 vCPUs (AMD EPYC), summing to 8.8 min.", "Our DFT code, r²SCAN relaxation in a fixed cell, 7 runs (cell with vacuum): from 87 s (48 atoms, 20 k-points, 5 steps) to 5.6 min (84 atoms, 8 k-points, 12 steps) on 16 vCPUs (AMD EPYC), summing to 20 min.", "Our DFT code, r²SCAN single point, 12 runs: from 26 s (6 atoms, 1,470 k-points) to 3.2 min (60 atoms, 28 k-points, cell with vacuum) on 16 vCPUs (AMD EPYC), summing to 19 min.", "Together these used 13 vCPU-hours.", "These runs were for 7 cuts of its faces together."]}}